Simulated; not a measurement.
{"series": "Knocking Ru, kicked with one shared ligand, off bare Ru(10-10), along the normal, after a modification (added O)", "what_changes": "the coverage, and with it the site", "about": "These values are gathered from the members' own records, and the series may have further members that aren't given here. A pair of members is compared in the methods that have both. The methods disagree on it if two put it in opposite orders, each by more than any stated margin, and it's otherwise too close to tell if one is within that margin. Signs are counted likewise. A percentage is null where the mean size is within the margin. Agreement between methods doesn't show that they're right.", "quantities": [{"quantity": "the frozen removal energy, in eV", "methods_and_checks": ["In VASP, on few k-points. The energy to take the kicked atoms far away with every atom frozen, theirs and the slab's, as single points on the r²SCAN structure. The slab and the free atoms are each neutral, and each the lowest that a few starting spins led to. The other methods start from r²SCAN's electronic states, and only rVV10 has long-range dispersion. Nothing relaxes, so it's more than a desorption energy. It can't be measured."], "members": [{"member": "1 in the cell, or 1.1 per nm²: RuO from atom 56, with 10 bonds to Ru", "note": "Its own record lists doubts.", "r²SCAN": 9.21, "r²SCAN+rVV10": 9.7, "PBEsol": 10.56, "RPBE": 7.98}, {"member": "6 in the cell, or 6.5 per nm²: RuO from atom 57, with 11 bonds to O and Ru", "r²SCAN": 9.47, "r²SCAN+rVV10": 9.98, "PBEsol": 10.87, "RPBE": 8.09}, {"member": "12 in the cell, or 13.1 per nm²: RuO from atom 27, with 12 bonds to O and Ru", "r²SCAN": 9.17, "r²SCAN+rVV10": 9.73, "PBEsol": 10.55, "RPBE": 7.54}, {"member": "16 in the cell, or 17.4 per nm²: RuO from atom 36, with 11 bonds to O and Ru", "note": "Its own record lists doubts.", "r²SCAN": 9.31, "r²SCAN+rVV10": 9.75, "PBEsol": 10.54, "RPBE": 7.81}, {"member": "24 in the cell, or 26.2 per nm²: RuO from atom 36, with 9 bonds to O and Ru", "r²SCAN": 8.26, "r²SCAN+rVV10": 8.65, "PBEsol": 9.44, "RPBE": 6.8}], "agreement": {"margin": 0.1, "all methods": {"on_each_member's_sign": {"agree": 5, "disagree": 0}, "on_each_pair's_order": {"agree": 7, "disagree": 0, "too_close_to_tell": 3}}, "r²SCAN+rVV10 against r²SCAN": {"on_each_member's_sign": {"agree": 5, "disagree": 0}, "on_each_pair's_order": {"agree": 7, "disagree": 0, "too_close_to_tell": 3}, "mean_difference": 0.478, "mean_absolute_difference_as_percent_of_the_mean_size": 5.3, "mean_absolute_difference_in_changes_between_members_as_percent_of_their_mean_size": 16.0}, "PBEsol against r²SCAN": {"on_each_member's_sign": {"agree": 5, "disagree": 0}, "on_each_pair's_order": {"agree": 7, "disagree": 0, "too_close_to_tell": 3}, "mean_difference": 1.31, "mean_absolute_difference_as_percent_of_the_mean_size": 14.4, "mean_absolute_difference_in_changes_between_members_as_percent_of_their_mean_size": 23.0}, "RPBE against r²SCAN": {"on_each_member's_sign": {"agree": 5, "disagree": 0}, "on_each_pair's_order": {"agree": 8, "disagree": 0, "too_close_to_tell": 2}, "mean_difference": -1.44, "mean_absolute_difference_as_percent_of_the_mean_size": 15.9, "mean_absolute_difference_in_changes_between_members_as_percent_of_their_mean_size": 35.9}}}]}